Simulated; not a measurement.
{"formula": "RbKEu2Bi2", "space_group": "P4mm", "property": "orbital make-up of the electronic states", "method": {"name": "r²SCAN+rVV10, with Löwdin's projections of the states", "program": "our DFT code", "known_error": "In our tests on 61 crystals, our DFT code and VASP agreed within 0.05 eV on a centre and 1 point on a share nine times in ten, but another choice of orbitals often changes a share by 10 to 60% of itself, and typically moves a centre by 0.1 eV, or by 0.3 for an early metal's d and 0.7 for a metal's p."}, "notes": ["Our DFT code projects the states on free atoms' orbitals, made orthogonal by Löwdin's method, and our own script averages over energy, so counts and shares are approximate.", "A shell's centre is the mean energy of the middle 80% of its filled states, over all its element's atoms, and its marks are the means around their 10% and 90% points. Its count includes its share of the bonds, so a formally empty shell has one too.", "Energies are from the valence-band top, and states are counted down to −12 eV, or −17 for Rb 4p, K 3p, Eu 5d, Bi 6s and Bi 6p. A shell may have gaps between its marks, so its centre is a mean and needn't be a level. Weight in a distant band can pull a mark far out, and the centre too.", "The shares of the highest filled and the lowest empty state are means over any states that are degenerate with them. Those within 0.3 eV can differ, since a flatter band nearby can outweigh that state.", "The rest of the states lies in shells that aren't named, such as most elements' outer s, or in no orbital, as between the atoms. Most metals' empty p shells aren't projected on, so their neighbours' counts and shares take in part of that weight.", "The d shell of Eu is wide enough to take in part of the neighbours' states, so its weight in the filled states can be too high.", "These states are calculated without spin–orbit coupling, which would split Bi 6p, Eu 4f and Rb 4p, and could mix or swap the make-up of the band edges.", "The remaining notes are on the crystal's structure and ground state.", "r²SCAN can make the volume of a compound of divalent Eu 5% too small.", "r²SCAN puts europium's filled 4f states too high, so the real gap may be much wider than r²SCAN's.", "With spin–orbit coupling a gap in r²SCAN+rVV10 is usually too narrow, so it needn't be nearer the real one than the gap without.", "r²SCAN+rVV10 can choose the wrong magnetic order, or give one to a crystal that really has none."], "caution": "The crystal's structure or ground state is in some doubt; see the notes after the results.", "values": {"filled_shells": {"Rb 4p": {"electrons_per_atom": 6.0, "centre_eV": -12.69, "lower_mark_eV": -12.7, "upper_mark_eV": -12.7}, "K 3p": {"electrons_per_atom": 6.0, "centre_eV": -15.67, "lower_mark_eV": -15.7, "upper_mark_eV": -15.7}, "Eu 5d": {"electrons_per_atom": 1.3, "centre_eV": null, "lower_mark_eV": null, "upper_mark_eV": -1.1}, "Eu 4f": {"electrons_per_atom": 6.9, "centre_eV": -0.09, "lower_mark_eV": -0.1, "upper_mark_eV": 0.0}, "Bi 6s": {"electrons_per_atom": 1.6, "centre_eV": -10.19, "lower_mark_eV": -10.3, "upper_mark_eV": -10.1}, "Bi 6p": {"electrons_per_atom": 4.1, "centre_eV": -1.6, "lower_mark_eV": -2.5, "upper_mark_eV": -1.1}}, "shares_within_0.3_eV_of_the_valence_band_top_percent": {"Eu 4f": 98, "Bi 6p": 1, "Eu 5d": 1, "the rest": 1}, "shares_within_0.3_eV_of_the_conduction_band_bottom_percent": {"Eu 5d": 63, "Eu 4f": 4, "Bi 6s": 3, "Bi 6p": 2, "the rest": 27}, "shares_of_the_highest_filled_state_percent": {"Eu 4f": 96, "Bi 6p": 3, "Eu 5d": 1}, "shares_of_the_lowest_empty_state_percent": {"Eu 5d": 58, "Eu 4f": 2, "Bi 6s": 2, "Bi 6p": 1, "the rest": 37}, "other_spins_edge_below_the_valence_band_top_eV": 0.91, "other_spins_edge_above_the_conduction_band_bottom_eV": 0.06, "top_and_bottom_have_opposite_spins": false}, "structure": {"cell": {"a": 5.51, "c": 8.652}, "sites": [["Rb", "1a", 0, 0, 0], ["K", "1b", 0.5, 0.5, 0.2622], ["Eu", "2c", 0.5, 0, 0.632], ["Bi", "1a", 0, 0, 0.4209], ["Bi", "1b", 0.5, 0.5, 0.8456]], "relaxed_in": "r²SCAN+rVV10", "starting_structure": "a calculated one from the Open Quantum Materials Database"}, "ground_state": {"method": "r²SCAN+rVV10", "program": "our DFT code", "energy_above_hull_meV_per_atom": 42, "magnetic_order": "ferromagnetic", "kind_of_order_is_decided_in_this_method": false}, "notes_on_the_results": {"notes": ["Part of Eu 5d lies far down, among the s bands, which pull its lower mark down to −9.4 eV, and can pull its centre too, which comes out at −2.41 eV, so neither is given as a value.", "The highest energy at which Rb 4p holds most of the states is −12.65 eV, and the next band begins 2.15 eV above that. The highest energy at which K 3p holds most of the states is −15.65 eV, and the next band begins 2.90 eV above that.", "The remaining notes are on the crystal's structure and ground state.", "The magnetic order is undecided, since the lowest states are too close to rank with confidence.", "The gap depends on the order: in r²SCAN+rVV10 and on the same k-points, another state, with opposed spins and no net moment, has a gap that is 0.10 eV wider."]}, "run_times": {"this_property": ["Our DFT code, r²SCAN+rVV10 single point with density of states (6 atoms, 144 k-points, 700-point k-mesh for the density of states, spin-polarised): 97 s on 16 vCPUs (Intel Xeon)."]}}